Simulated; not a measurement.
{"formula": "Sc6AuSb2", "space_group": "P-62m", "property": "plasma frequency and Fermi velocity", "method": {"name": "r²SCAN", "program": "The DFT code and BoltzTraP2 26.3.1", "known_error": "In our tests on 28 metals, its plasma frequencies missed the measured ones by 13% in the median and were mostly too high, most of all in the magnets Fe and FeSn, at 1.7 and 2.6 times the measured."}, "notes": ["BoltzTraP2 interpolated the bands from 108 irreducible k-points. The sums over the Fermi surface are at 300 K, without spin–orbit coupling. The plasma frequency is Drude's, unscreened. All electrons are taken to have one mean free path λ, which isn't calculated. Correlations that make electrons heavier are left out.", "These are the figures of the magnetic order that is given, and can change much with that order.", "The remaining notes are on the crystal's structure and ground state.", "r²SCAN can give a metal moments that are too large, or that the real one lacks, and can choose the wrong order."], "values": {"plasma_frequency_eV": 2.1, "rms_fermi_velocity_1e5_m_per_s": 2.49, "resistivity_times_mean_free_path_1e-16_ohm_m2": 29.1, "lowest_plasma_frequency_eV": 1.42, "highest_plasma_frequency_eV": 3.02, "resistivity_times_mean_free_path_along_best_axis_1e-16_ohm_m2": 14.6, "resistivity_times_mean_free_path_along_worst_axis_1e-16_ohm_m2": 57.8, "spin_polarisation_of_current_percent": 49}, "structure": {"cell": {"a": 7.715, "c": 4.015}, "sites": [["Sc", "3f", 0.4037, 0, 0], ["Sc", "3g", 0.7542, 0, 0.5], ["Au", "1a", 0, 0, 0], ["Sb", "2d", "1/3", "2/3", 0.5]], "relaxed_in": "r²SCAN", "starting_structure": "a calculated one from the Alexandria database"}, "ground_state": {"method": "r²SCAN", "program": "dft", "energy_above_hull_meV_per_atom": 35, "magnetic_order": "ferromagnetic"}, "notes_on_the_results": {"notes": ["The plasma frequency is 1.42 eV in the ab plane and 3.02 along c, with a root mean square of 2.10.", "The resistivity times λ is 57.8 × 10⁻¹⁶ Ω m² in the ab plane and 14.6 along c, with a harmonic mean of 29.1.", "The mean plasma frequency is 1.81 eV for the majority spin and 1.06 eV for the minority spin, which add in squares. In these sums the two spins have 0.43 and 0.19 states per eV and atom, with root-mean-square velocities of 2.58 and 2.30 × 10⁵ m/s. With one relaxation time, the current's spin polarisation is 49%, in favour of the majority spin."]}, "run_times": {"this_property": ["r²SCAN single point with band energies, 3 runs (9 atoms, 576 k-points, spin-polarised): from 26 s (bands at 49 k-points) to 61 s (bands at 320 k-points) on 16 vCPUs (AMD EPYC), summing to 2.0 min.", "BoltzTraP2, band interpolation and Boltzmann transport, 2 runs (9 atoms, 13 bands): 4 s (49 irreducible k-points) and 5 s (108 irreducible k-points) on 4 vCPUs (AMD EPYC).", "Together these used 33 vCPU-minutes."]}}